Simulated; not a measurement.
{"formula": "RbNbMoO6", "space_group": "P3", "property": "refractive index and optical absorption", "method": {"name": "r²SCAN by independent particles, moved to HSE06's gap, without excitons, local fields, phonons or spin–orbit coupling", "program": "dft", "known_error": "In our tests on 54 crystals with direct gaps over 1.2 eV, it missed the refractive index measured below the gap by 3% on average, while Abbe numbers were about a quarter too high, and absorption near the edge was often only half the measured."}, "notes": ["The onsets share the error of HSE06's gap. In our tests on 35 oxides of early transition metals to which it gave over 4 eV, HSE06's gap was always wider than the measured one, mostly an edge of absorption, by 1.0 eV on average.", "Coordinates of k are in the reciprocal axes of the conventional cell.", "The remaining notes are on the crystal's structure and ground state.", "In a wide-gap oxide of Ti, V, Nb, Ta, Mo or W, the gap in r²SCAN is typically 0 to 15% below the measured edge of absorption, by our tests."], "structure": {"cell": {"a": 5.289, "c": 6.197}, "sites": [["Rb", "1a", 0, 0, 0], ["Nb", "1b", "1/3", "2/3", 0.4475], ["Mo", "1c", "2/3", "1/3", 0.5379], ["O", "3d", 0.4019, 0.0041, 0.6743], ["O", "3d", 0.4073, 0.3917, 0.317]], "relaxed_in": "r²SCAN", "starting_structure": "a calculated one from the Alexandria database"}, "values": {"refractive_index_at_long_wavelengths": 1.97, "electronic_permittivity": 3.9, "refractive_index_at_589_nm": 2.03, "refractive_index_at_589_nm_by_polarisation": {"across c": 2.12, "along c": 1.85}, "birefringence_at_long_wavelengths": 0.243, "birefringence_at_589_nm": 0.275, "abbe_number": 23, "onset_of_direct_absorption_at_1_per_μm_eV": 4.71, "onset_above_band_gap_eV": 0.08, "onset_of_direct_absorption_at_10_per_μm_eV": 4.77, "direct_absorption_at_589_nm_per_μm": 0, "efficiency_of_an_ideal_solar_cell_0.5_μm_thick_by_direct_absorption_percent": 0.0}, "ground_state": {"method": "r²SCAN", "program": "dft", "energy_above_hull_meV_per_atom": 47, "magnetic_order": "none"}, "notes_on_the_results": {"notes": ["Every transition is moved up by 1.05 eV, which makes the least direct gap 4.71 eV, as in HSE06. The band gap in HSE06 is 4.63 eV, and without phonons nothing is absorbed between the two.", "The transition across r²SCAN's least direct gap, at a point near k = (0.33, 0.33, 0.2), is weak: its Kane energy 2|p|²/m is 0.22 eV, as a mean over polarisations (0.34 across c and 0.00 along c). The first transition at that point whose mean Kane energy is 1 eV or more lies 0.68 eV higher. But absorption is strong just above that gap, so the transition across the least direct gap doesn't describe the edge.", "The polarisations' onsets lie close together: their spread, from where one reaches 1 per μm to where all do, is 0.04 eV.", "Up to 12 eV, the mean ε₂, smoothed by 0.1 eV, has 6 peaks, of which the lowest in energy and the most prominent are 6.1 at 5.4 eV, 4.1 at 7.0 eV, 4.9 at 9.0 eV and 4.6 at 10.2 eV."]}, "run_times": {"this_property": ["HSE06 single point with band energies (9 atoms, 36 k-points, bands at 6 k-points): 16 s on 16 vCPUs (Intel Xeon).", "r²SCAN single point with independent-particle optics (9 atoms, 135 k-points, 77 bands, k·p interpolation between the k-points): 42 s on 4 vCPUs (Intel Xeon).", "r²SCAN single point with independent-particle optics (9 atoms, 135 k-points, 1 k-point for the optics, 28 empty bands): 30 s on 4 vCPUs (Intel Xeon).", "Together these used 9.1 vCPU-minutes."]}}